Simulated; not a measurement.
{"formula": "Ca3Pd9GeB2", "space_group": "P-3m1", "property": "relaxed structure and formation energy", "method": {"name": "r²SCAN", "program": "dft", "known_error": "On alloys and other crystals with few anions or none in our tests, it missed measured formation enthalpies by 0.05 eV per atom and volumes by 1.5% on average. Its competing phases and elements may have used any of our builds. Put on one zero, their energies agreed within 0.13 meV per atom in nine of ten, but about one magnetic run in fifty ended in another state."}, "notes": ["A learned potential took the relaxation's first steps, and DFT finished it. No distortion of lower symmetry was looked for, except any that an order of spins or orbitals brings, so the crystal may be unstable against one.", "The hull is built from a list of measured and predicted phases of these elements, in the same method. Most of those were relaxed by a learned potential and then loosely by DFT, which in a few left the potential's cell as it was.", "In our tests the cohesive energies of 22 transition metals missed by 0.4 eV per atom on average, and a compound carries its elements' errors in proportion.", "The states at the Fermi level are averaged over about 0.1 eV.", "A label such as Ca1 counts that element's sites, in the structure's order.", "Our list of phases has no other structure of this formula, so none was compared."], "structure": {"cell": {"a": 5.805, "c": 8.743}, "sites": [["Ca", "1a", 0, 0, 0], ["Ca", "2d", "1/3", "2/3", 0.3779], ["Pd", "3e", 0.5, 0, 0], ["Pd", "6i", 0.1638, 0.8362, 0.7172], ["Ge", "1b", 0, 0, 0.5], ["B", "2d", "1/3", "2/3", 0.8505]], "relaxed_in": "r²SCAN", "before_relaxation": {"source": "a calculated one from the Alexandria database", "space_group": "P-3m1", "cell": {"a": 5.874, "c": 8.773}, "sites": [["Ca", "1a", 0, 0, 0], ["Ca", "2d", "1/3", "2/3", 0.3741], ["Pd", "3e", 0.5, 0, 0], ["Pd", "6i", 0.1643, 0.8357, 0.7164], ["Ge", "1b", 0, 0, 0.5], ["B", "2d", "1/3", "2/3", 0.8515]]}}, "values": {"formation_energy_eV_per_atom": -0.614, "energy_above_hull_meV_per_atom": 71, "cohesive_energy_eV_per_atom": 4.58, "band_gap_eV": 0.0, "states_at_fermi_level_per_eV_per_atom": 0.35, "unenhanced_sommerfeld_coefficient_mJ_per_K2_per_mol_of_atoms": 0.82, "density_g_per_cm3": 7.63, "volume_Å3_per_atom": 17.01, "magnetic_order": "none", "dimensions_of_bonding": 3, "is_polar": false, "nearest_neighbours_Å": {"Pd–B": 2.06, "Pd–Ge": 2.51, "Ca–Pd": 2.9}, "neighbours": {"Ca1": "12 Pd (6 at 2.90 and 6 at 2.97 Å) [cuboctahedron]", "Ca2": "12 Pd (6 at 3.02, 3 at 3.42 and 3 at 3.70 Å) and 3 Ge at 3.52 Å", "Pd1": "2 B at 2.13 Å (180° apart), 4 Ca (2 at 2.90 and 2 at 3.70 Å) and 8 Pd (4 at 2.90 and 4 at 3.00 Å)", "Pd2": "1 B at 2.06 Å, 1 Ge at 2.51 Å (B–Pd–Ge 165°), 6 Pd (2 at 2.85, 2 at 2.95 and 2 at 3.00 Å) and 4 Ca (1 at 2.97, 2 at 3.02 and 1 at 3.42 Å)", "Ge": "6 Pd at 2.51 Å and 6 Ca at 3.52 Å [distorted icosahedron]", "B": "6 Pd (3 at 2.06 and 3 at 2.13 Å) [BPd₆ octahedron]"}, "shortest_distances_of_other_pairs_Å": {"Ca–Ca": 3.97}, "lowest_mixture_of_other_formulas": [{"formula": "Ca2Pd6B", "space_group": "Fm-3m", "share_of_atoms": 0.728, "formation_energy_eV_per_atom": -0.699, "structure_is_from": "Alexandria"}, {"formula": "CaPd5Ge3", "space_group": "Pnma", "share_of_atoms": 0.167, "formation_energy_eV_per_atom": -0.67, "structure_is_from": "OQMD"}, {"formula": "CaB6", "space_group": "Pm-3m", "share_of_atoms": 0.061, "formation_energy_eV_per_atom": -0.477, "structure_is_from": "the Materials Project"}, {"formula": "CaPd2Ge", "space_group": "Pnma", "share_of_atoms": 0.044, "formation_energy_eV_per_atom": -0.793, "structure_is_from": "Alexandria"}], "energy_above_that_mixture_meV_per_atom": 71}, "notes_on_the_results": {"notes": ["The formation energy is relative to fcc Ca, fcc Pd (ferromagnetic in r²SCAN, unlike the real metal; the moments lower that metal by about 10 meV per Pd atom), diamond Ge and α-rhombohedral B.", "No lower state came from starting with parallel spins."]}, "run_times": {"relaxation_and_ground_state": ["The learned potential PET-MAD, first guess at the structure, which DFT may not use (15 atoms): 20 s on 4 vCPUs (Intel Xeon).", "r²SCAN single point, 4 runs (15 atoms): from 16 s (144 k-points, light settings) to 27 s (144 k-points, spin-polarised, light settings) on 4 vCPUs (Intel Xeon), summing to 86 s.", "r²SCAN single point (15 atoms, 450 k-points): 16 s on 16 vCPUs (Intel Xeon).", "r²SCAN relaxation (15 atoms, 240 k-points, 4 steps): 12 s on 16 vCPUs (Intel Xeon).", "r²SCAN single point with band energies (15 atoms, 240 k-points, bands at 117 k-points): 29 s on 16 vCPUs (Intel Xeon).", "Together these used 22 vCPU-minutes."]}}